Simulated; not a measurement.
{"fragment": "CH3CHOH", "formula": "C2H5O", "covered_by": "(Cp)*, 3 in the cell, or 1.9 a nm²", "abbreviations": {"Cp": "cyclopentadienyl, C5H5"}, "face": "Ir(111)", "about": "Part of a network of reactions for the thermal atomic layer deposition of Ir on itself. The slab was cut from the crystal at rev-vdW-DF2's lattice (a = 3.859 Å), and is 11.1 Å thick, with its lowest 67% of atoms held. In rev-vdW-DF2's tests of this slab with Cl, CO and an adatom, a finer k-mesh than the energies' moved an energy of adsorption by up to 0.02 eV (1.0%), a wider cell (where the site was the same) by 0.05 eV (2.3%), and more held layers by 0.06 eV (2.9%), where the percentages are of those energies' mean size.", "method": "Plane-wave PAW DFT in our DFT code. rev-vdW-DF2 made the structures and vibrations, from starts that learned potentials proposed, and r²SCAN+rVV10, optB88-vdW and RPBE are single points on those structures. optB88-vdW is close kin to rev-vdW-DF2, so their agreement shows little. RPBE has no dispersion, so it binds large fragments too weakly, to the slab and to each other. A star marks what is adsorbed. Energies are electronic, with no zero-point energy unless they say so. PET-MAD ran with D3 dispersion. The slab is Ir150, with its lowest 100 atoms held, in a cell of 1.61 nm² by 27.5 Å, with a dipole correction. Its k-mesh is 2×2 shifted for structures and 3×3 shifted for energies, which are extrapolated from a Gaussian smearing of 0.2 eV. Each energy had a search for lower electronic states. rev-vdW-DF2's also tested for a magnet, and the other methods have spin only where it found one. In a bond or a structure the slab's atoms are marked (s) and the layer's (l), and z is from the slab's highest atom under the layer alone. Atoms count as bonded within 1.22 times the sum of their covalent radii plus 0.1 Å, and hollows of different stacking aren't told apart. Wavenumbers are with the slab held still, so by the reduced mass the stretch of a bond to one of its atoms is too low, by up to about half where that atom is much the lighter. The layer is held still too, so the stretch of a heavy atom's bond to one of its light atoms can be several times too low. The layer's copies are spectators, and whatever the equation names is added to them. Every structure has that same count, which stay whole on the slab but are arranged anew, and its energy is taken against the layer alone, as its own search arranged it, which needn't be the lowest way. What is added can squeeze the spectators into the rest of a small cell, which can cost more than on a wide face at this coverage. Only a metal atom that is added, bare or in a complex, may bond to spectators, and not if one of its ligands is their like. Any other bond to one counts as another species, and so as another step. Whether such a layer would form, or last at a process's temperature, isn't tested here.", "the_layer_alone_in_rev-vdW-DF2": {"copies_by_their_bonds": {"C to 1 Ir (×5)": 3}}, "known_errors": ["Against 9 binding energies of H, O and small molecules on Ru, Rh and Ir, derived from measurements, the mean absolute error was 0.33 eV (29% of the mean size) in rev-vdW-DF2, 0.49 (43%) in r²SCAN+rVV10, 0.33 (29%) in optB88-vdW and 0.29 (25%) in RPBE. In rev-vdW-DF2, all of them were too strong. RPBE's error is mostly that of NH₃ and two alkanes, which it binds too weakly or not at all. In rev-vdW-DF2, 7 differences between them of over 0.2 eV (0.61 on average) were 25% off, and 100% had the right sign. So rev-vdW-DF2 missed our pass mark (0.2 eV and 25%, with differences under 50% off and 85% right in sign). Trends between faces are barely tested. No measured case had a halogen, a precursor or a large ligand, or was on Mo or a compound.", "That check is of clean faces. Among spectators only two values were checked, water's binding among O on Ru and CO's barrier to burning among O on Rh (with 0.44 of a layer, against the measured 0.5), and the mean absolute error was 0.18 eV (20% of the mean size) in rev-vdW-DF2, 0.33 (37%) in r²SCAN+rVV10, 0.18 (21%) in optB88-vdW and 0.27 (30%) in RPBE. These are too few for a pass.", "A lower arrangement may exist. A fragment that is no step's reactant has seldom had such a start.", "Of 161 random states and tops on covered faces, a search twice as long from another seed found one lower by over 0.1 eV for 29 (18%), by 1.12 eV at most, and only a higher one for 25. It found one for 1 of the 2 that had none.", "In 14 random cases with no spin in the narrower cells, VASP's r²SCAN+rVV10 gave the saddles' heights over their two ends within 0.008 eV of this program's on average (1.0% of their mean size), and 0.04 eV at worst."], "search": "The learned potential PET-MAD relaxed 73 starts, and then 32 changes to the lowest. Some were set aside, as it broke up (6 starts); it bonded to a spectator (5 starts); a spectator broke up (3 starts). Another learned potential relaxed the lowest again. DFT relaxed 4 of the proposed structures.", "reaction": "2 CH4(g) + H2O(g) → CH3CHOH* + 2.5 H2(g)", "its_energy_eV": {"covered": {"rev-vdW-DF2": 1.29, "r²SCAN+rVV10": 1.3, "optB88-vdW": 1.22, "RPBE": 2.63, "range": "1.41 eV, 88% of their mean size (0.08 eV without RPBE)", "signs": "agree"}, "clean": {"rev-vdW-DF2": 1.14, "r²SCAN+rVV10": 1.11, "optB88-vdW": 1.12, "RPBE": 2.34}}, "rise_from_the_clean_face_eV": {"rev-vdW-DF2": 0.15, "r²SCAN+rVV10": 0.19, "optB88-vdW": 0.11, "RPBE": 0.29, "range": "0.18 eV, 97% of their mean size (0.08 eV without RPBE)", "signs": "agree"}, "in_rev-vdW-DF2": {"bonded": "C to 1 Ir", "bonded_on_the_clean_face": "C to 1 Ir; O to 1 Ir", "bonds_to_the_slab_Å": {"C5–Ir(s)": [2.1]}, "own_bonds_Å": {"C1–H2": 1.1, "C1–H3": 1.1, "C1–H4": 1.1, "C1–C5": 1.51, "C5–H6": 1.1, "C5–O7": 1.49, "O7–H8": 0.99}, "bader_charge_e": -0.13, "bader_charges_e": {"C1": 0.03, "H2": -0.01, "H3": 0.01, "H4": 0.01, "C5": 0.27, "H6": 0.02, "O7": -0.99, "H8": 0.54}, "work_function_eV": {"the_layer_alone": 4.04, "with_it": 3.94}, "wavenumbers_cm-1": "83 101 115 248 256 288 427 523 600 739 923 991 1014 1114 1208 1305 1342 1403 1412 2894 2933 2955 3001 3379", "to_the_nearest_spectators_Å": ["H4–H(l) 2.91", "O7–H(l) 2.99", "H3–H(l) 3.30"], "structure_Å": "C1 0.00 0.00 2.83; H2 -0.32 -0.15 3.88; H3 1.08 0.22 2.81; H4 -0.53 0.88 2.42; C5 -0.29 -1.24 2.01; H6 0.17 -2.13 2.46; O7 -1.76 -1.44 2.08; H8 -1.91 -2.42 2.00; Ir(s) 0.27 -1.22 -0.02; H(l) -3.10 2.22 2.41; H(l) -4.38 -0.04 2.41; H(l) 3.68 2.21 2.41"}, "notes": ["Some of the clean face's values are from a cell of another width."], "run_times": ["a search for a fragment's layers with the learned potential PET-MAD (230 atoms): 4,885 s on 16 vCPUs (AMD EPYC).", "anneals by molecular dynamics, and relaxations with a learned potential, and not DFT (180 atoms): 146 s on one shared H100.", "relaxations with a learned potential, and not DFT, 2 runs (180 to 188 atoms): 1 to 2 s each on one shared H100.", "rev-vdW-DF2 relaxation of a slab in our DFT code, 8 runs (180 to 188 atoms): 257 to 1,233 s each on 16 vCPUs (AMD EPYC, Intel Xeon).", "a run of our DFT code that needed more memory, 4 runs (180 to 188 atoms): 321 to 474 s each on 16 vCPUs (AMD EPYC, Intel Xeon).", "rev-vdW-DF2 single point on a slab in our DFT code, with a search for lower electronic states, 4 runs (180 to 188 atoms): 684 to 957 s each on 32 vCPUs (AMD EPYC, Intel Xeon).", "a search for a fragment's poses with the learned potential PET-MAD (158 atoms): 856 s on 16 vCPUs (AMD EPYC).", "a search for a fragment's poses among spectators with the learned potential PET-MAD (188 atoms): 1,199 s on 16 vCPUs (Intel Xeon).", "r²SCAN+rVV10 single point on a slab in our DFT code, with a search for lower electronic states, 2 runs (180 to 188 atoms): 1,023 to 1,218 s each on 16 vCPUs (Intel Xeon).", "optB88-vdW single point on a slab in our DFT code, with a search for lower electronic states, 2 runs (180 to 188 atoms): 229 to 444 s each on 16 vCPUs (AMD EPYC, Intel Xeon).", "RPBE single point on a slab in our DFT code, with a search for lower electronic states, 2 runs (180 to 188 atoms): 194 to 559 s each on 16 vCPUs (AMD EPYC, Intel Xeon).", "rev-vdW-DF2 single point on a slab in our DFT code, with a search for lower electronic states (180 atoms): 213 s on 16 vCPUs (Intel Xeon).", "rev-vdW-DF2 force constants of an adsorbate by finite differences in our DFT code, 2 runs (188 atoms): 1,118 to 1,135 s each on 16 vCPUs (AMD EPYC)."]}